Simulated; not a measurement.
{"formula": "AgBiP2Se6", "space_group": "R-3", "property": "a U for most anions' p and metals' d shells, and the gap", "method": {"name": "ACBN0, starting from the crystal as relaxed in r²SCAN+rVV10", "program": "Octopus 16.4; Quantum ESPRESSO 7.5", "run_in": "PBEsol+U by ACBN0", "as_run": ["Octopus calculated a U, less its J, for each shell below, from its own orbitals and occupations by ACBN0, self-consistently in PBEsol, without spin or spin–orbit coupling and with no atom moved."], "by_quantity": ["band gap: PBEsol with ACBN0's U's"], "in_general": "ACBN0 gives most anions' p shells and most metals' filled or filling d shells a U, from their Hartree–Fock energy, self-consistently in PBEsol without spin–orbit coupling. Its orbitals aren't orthogonalised, which can change gaps by 1 eV. A magnet starts from its ground state's order, and its orbitals' states aren't searched. On 67 crystals, four magnetic, our tests missed measured gaps by 0.5 eV on average, and by up to 2.4. Octopus calculates the U's and the bands, and Quantum ESPRESSO checks the gap with the same U's. Our own scripts read the gaps from them."}, "notes": ["Octopus calculated a U, less its J, for each shell below, from its own orbitals and occupations by ACBN0, self-consistently in PBEsol, without spin or spin–orbit coupling and with no atom moved.", "The band edges were sought on the k-mesh, and at the ground state's own edges and nearest valleys."], "structure": {"cell": {"a": 6.665, "c": 40.044}, "sites": [["Ag", "6c", 0, 0, 0.0932], ["Bi", "6c", 0, 0, 0.4125], ["P", "6c", 0, 0, 0.2223], ["P", "6c", 0, 0, 0.2789], ["Se", "18f", 0.0009, 0.3746, 0.6274], ["Se", "18f", 0.0113, 0.6475, 0.8716]], "relaxed_in": "r²SCAN+rVV10", "starting_structure": "a measured one from the Crystallography Open Database"}, "values": {"band_gap_by_ACBN0_in_eV": 1.61, "mean_U_of_the_most_electronegative_anion's_p_shell_by_ACBN0_in_eV": 2.5}, "notes_on_the_results": {"notes": ["Hubbard U: Ag 4d 3.33, Bi 5d 15.61, P1 3p 0.76, P2 3p 0.66, Se1 4p 2.55 and Se2 4p 2.53 eV. No other shell gets one. A state counts towards a U by its share on that shell, so the U is smaller, often by half, where the shell's band mixes with another.", "Band gap: those U's give 1.61 eV (Quantum ESPRESSO, which checks it, gives 1.60 eV). It is indirect, and the least direct one is 1.64 eV. In plain PBEsol, on the same structure, the gap is 1.21 eV."]}, "run_times": {"this_calculation": ["Octopus, PBEsol ACBN0 self-consistent DFT+U ground state with a second run without U (20 atoms, 2×2×2 k-mesh, 40×82×40 real-space grid): 81 min on 16 vCPUs (AMD EPYC)."]}}